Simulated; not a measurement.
{"formula": "C17H14O", "space_group": "P-1", "property": "electric field gradients and quadrupole couplings", "method": {"name": "r²SCAN+rVV10", "program": "dft", "known_error": "In our tests on 74 crystals, 83 quadrupole couplings of various elements lay typically 10% from the measured ones, and within 25% four times in five, though small ones can be far off."}, "notes": ["The gradients are for atoms at rest. Vzz is the tensor's principal value of largest size. A coupling is the size of eQVzz/h, for the isotope's tabulated quadrupole moment Q (Stone, IAEA, INDC(NDS)-0833, 2021). A site's number counts its element's sites in the structure's order.", "Our tests had no ²H. Where water or a CH₃, NH₃ or NH₄ group turns, a measured coupling is an average, and can be far smaller."], "caution": "Some of these results are doubtful; see the notes after them.", "values": {"sites": {"C1": {"Vzz_1e21_V_per_m2": 3.13, "asymmetry": 0.47}, "C2": {"Vzz_1e21_V_per_m2": 3.21, "asymmetry": 0.11}, "C3": {"Vzz_1e21_V_per_m2": 2.38, "asymmetry": 0.38}, "C4": {"Vzz_1e21_V_per_m2": 2.92, "asymmetry": 0.53}, "C5": {"Vzz_1e21_V_per_m2": 2.65, "asymmetry": 0.18}, "C6": {"Vzz_1e21_V_per_m2": 2.26, "asymmetry": 0.45}, "C7": {"Vzz_1e21_V_per_m2": 2.96, "asymmetry": 0.16}, "C8": {"Vzz_1e21_V_per_m2": 2.54, "asymmetry": 0.41}, "C9": {"Vzz_1e21_V_per_m2": 4.66, "asymmetry": 0.13}, "C10": {"Vzz_1e21_V_per_m2": -0.73, "asymmetry": 0.9}, "C11": {"Vzz_1e21_V_per_m2": 3.0, "asymmetry": 0.13}, "C12": {"Vzz_1e21_V_per_m2": 3.03, "asymmetry": 0.07}, "C13": {"Vzz_1e21_V_per_m2": 3.45, "asymmetry": 0.09}, "C14": {"Vzz_1e21_V_per_m2": 3.09, "asymmetry": 0.14}, "C15": {"Vzz_1e21_V_per_m2": 0.93, "asymmetry": 0.25}, "C16": {"Vzz_1e21_V_per_m2": 3.13, "asymmetry": 0.07}, "C17": {"Vzz_1e21_V_per_m2": 2.94, "asymmetry": 0.17}, "H1": {"Vzz_1e21_V_per_m2": 2.85, "asymmetry": 0.06, "isotope": "2H", "quadrupole_coupling_size_MHz": 0.197, "highest_NQR_line_MHz": 0.15}, "H2": {"Vzz_1e21_V_per_m2": 2.87, "asymmetry": 0.06, "isotope": "2H", "quadrupole_coupling_size_MHz": 0.198, "highest_NQR_line_MHz": 0.152}, "H3": {"Vzz_1e21_V_per_m2": 2.76, "asymmetry": 0.03, "isotope": "2H", "quadrupole_coupling_size_MHz": 0.191, "highest_NQR_line_MHz": 0.144}, "H4": {"Vzz_1e21_V_per_m2": 2.9, "asymmetry": 0.04, "isotope": "2H", "quadrupole_coupling_size_MHz": 0.2, "highest_NQR_line_MHz": 0.152}, "H5": {"Vzz_1e21_V_per_m2": 2.9, "asymmetry": 0.05, "isotope": "2H", "quadrupole_coupling_size_MHz": 0.2, "highest_NQR_line_MHz": 0.153}, "H6": {"Vzz_1e21_V_per_m2": 2.7, "asymmetry": 0.02, "isotope": "2H", "quadrupole_coupling_size_MHz": 0.187, "highest_NQR_line_MHz": 0.141}, "H7": {"Vzz_1e21_V_per_m2": 2.8, "asymmetry": 0.02, "isotope": "2H", "quadrupole_coupling_size_MHz": 0.193, "highest_NQR_line_MHz": 0.146}, "H8": {"Vzz_1e21_V_per_m2": 2.85, "asymmetry": 0.04, "isotope": "2H", "quadrupole_coupling_size_MHz": 0.197, "highest_NQR_line_MHz": 0.15}, "H9": {"Vzz_1e21_V_per_m2": 2.85, "asymmetry": 0.03, "isotope": "2H", "quadrupole_coupling_size_MHz": 0.197, "highest_NQR_line_MHz": 0.149}, "H10": {"Vzz_1e21_V_per_m2": 2.81, "asymmetry": 0.08, "isotope": "2H", "quadrupole_coupling_size_MHz": 0.194, "highest_NQR_line_MHz": 0.149}, "H11": {"Vzz_1e21_V_per_m2": 2.8, "asymmetry": 0.02, "isotope": "2H", "quadrupole_coupling_size_MHz": 0.194, "highest_NQR_line_MHz": 0.146}, "H12": {"Vzz_1e21_V_per_m2": 2.9, "asymmetry": 0.07, "isotope": "2H", "quadrupole_coupling_size_MHz": 0.2, "highest_NQR_line_MHz": 0.154}, "H13": {"Vzz_1e21_V_per_m2": 2.83, "asymmetry": 0.02, "isotope": "2H", "quadrupole_coupling_size_MHz": 0.196, "highest_NQR_line_MHz": 0.148}, "H14": {"Vzz_1e21_V_per_m2": 2.84, "asymmetry": 0.07, "isotope": "2H", "quadrupole_coupling_size_MHz": 0.196, "highest_NQR_line_MHz": 0.15}, "O": {"Vzz_1e21_V_per_m2": -17.6, "asymmetry": 0.32, "Vzz_axis": "at 90° to its shortest bond (to C)", "isotope": "17O", "quadrupole_coupling_size_MHz": 10.9, "highest_NQR_line_MHz": 3.21}}}, "structure": {"cell": {"a": 7.968, "b": 8.598, "c": 9.276, "alpha": 86.06, "beta": 76.1, "gamma": 71.72}, "sites": [["C", "2i", 0.0424, 0.2442, 0.4067], ["C", "2i", 0.0655, 0.8369, 0.1942], ["C", "2i", 0.0642, 0.8088, 0.3423], ["C", "2i", 0.088, 0.2109, 0.5547], ["C", "2i", 0.0915, 0.1555, 0.8529], ["C", "2i", 0.1309, 0.7565, 0.5819], ["C", "2i", 0.1179, 0.4052, 0.1809], ["C", "2i", 0.1697, 0.2706, 0.2723], ["C", "2i", 0.2085, 0.7898, 0.4248], ["C", "2i", 0.2333, 0.7415, 0.6994], ["C", "2i", 0.2385, 0.4278, 0.0518], ["C", "2i", 0.2432, 0.203, 0.6002], ["C", "2i", 0.2425, 0.1752, 0.7514], ["C", "2i", 0.3452, 0.1599, 0.2318], ["C", "2i", 0.391, 0.5824, 0.6898], ["C", "2i", 0.4109, 0.3151, 0.0104], ["C", "2i", 0.4631, 0.181, 0.1005], ["H", "2i", -0.0159, 0.494, 0.2135], ["H", "2i", 0.095, 0.1358, 0.9692], ["H", "2i", 0.1395, 0.7535, 0.8086], ["H", "2i", 0.1855, 0.851, 0.1166], ["H", "2i", 0.197, 0.5335, -0.017], ["H", "2i", 0.2879, 0.845, 0.6884], ["H", "2i", 0.345, 0.4747, 0.6945], ["H", "2i", 0.3634, 0.2185, 0.5242], ["H", "2i", 0.3627, 0.1709, 0.7883], ["H", "2i", 0.3859, 0.0547, 0.3012], ["H", "2i", 0.458, 0.576, 0.7806], ["H", "2i", 0.4031, 0.9079, 0.9307], ["H", "2i", 0.492, 0.5765, 0.586], ["H", "2i", 0.5036, 0.3313, 0.908], ["O", "2i", 0.3606, 0.8005, 0.3742]], "relaxed_in": "r²SCAN+rVV10", "starting_structure": "a measured one from the Crystallography Open Database"}, "ground_state": {"method": "r²SCAN+rVV10", "program": "dft", "energy_above_hull_meV_per_atom": 171, "magnetic_order": "none"}, "notes_on_the_results": {"notes": ["By Löwdin's projections, O's p orbital along the axis of Vzz holds 1.85 electrons, and the two across it 1.43 each on average. These counts move charge from anions to cations, so they compare only between sites with like neighbours, and to about 0.03 electron. In our tests such counts followed large changes of a gradient, but not always those of about 10%.", "Where the asymmetry is near 1, Vzz's sign and axis say little.", "The remaining notes are on the crystal's structure and ground state.", "Its volume ends 9% smaller than in the measured structure from which it began. The calculation leaves out thermal and zero-point expansion.", "In our tests on crystals of molecules, so narrow a gap in r²SCAN+rVV10 was typically 25 to 40% narrower than HSE06's, which may itself be too narrow."]}, "run_times": {"this_property": ["r²SCAN+rVV10 single point with electric field gradients (64 atoms, 75 k-points): 45 s on 16 vCPUs (Intel Xeon).", "r²SCAN+rVV10 single point (64 atoms, 75 k-points): 61 s on 16 vCPUs (Intel Xeon).", "Together these used 28 vCPU-minutes."]}}